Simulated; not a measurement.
{"formula": "CuHg2AlTe4", "space_group": "Pmn2_1", "property": "piezoelectric response", "method": {"name": "r²SCAN+rVV10, from the Berry phases and stresses of strained cells, the Born charges and the vibrations at Γ, at 0 K, with the response to a field in r²SCAN", "program": "dft", "known_error": "In our tests of r²SCAN on three crystals like wurtzite, d₃₃ was 2 to 20% from the measured one, and a soft crystal's coefficients, or those whose electrons' and atoms' parts largely cancel, can be much further off."}, "notes": ["The coefficients are the independent ones of one domain, in Voigt's notation, with x along a and y in the plane of a and b. e is for a held strain, and d for a free crystal.", "The remaining notes are on the crystal's structure and ground state.", "The ground state's two gaps alone don't show whether spin–orbit coupling has inverted the bands.", "r²SCAN+rVV10 puts Cu's and Ag's filled d levels too high, so such a compound's gap is typically 0.6 to 1.1 eV too narrow, and can close.", "With spin–orbit coupling a gap in r²SCAN+rVV10 is usually too narrow, unless the bands are inverted, so it needn't be nearer the real one than the gap without."], "caution": "Some of these results are doubtful; see the notes after them.", "values": {"largest_longitudinal_e_C_per_m2": 0.11, "largest_longitudinal_d_pC_per_N": 2.8, "largest_shear_d_pC_per_N": 6.2, "size_of_hydrostatic_d_pC_per_N": 1.6, "largest_longitudinal_g_mV_m_per_N": 19.3, "largest_thickness_coupling_k2_percent": 0.1, "largest_shear_thickness_coupling_k2_percent": 0.4, "largest_clamped_film_e31f_C_per_m2": 0.18, "largest_harvesting_figure_GPa": 0.2, "e_C_per_m2": {"e15": 0.09, "e24": 0.07, "e31": 0.15, "e32": 0.15, "e33": -0.09}, "d_pC_per_N": {"d15": 6.2, "d24": 4.3, "d31": 1.9, "d32": 2.0, "d33": -2.3}, "elastic_constants_GPa": {"C11": 73.4, "C12": 39.6, "C13": 30.3, "C22": 75.3, "C23": 32.1, "C33": 94.6, "C44": 15.3, "C55": 15.0, "C66": 16.6}}, "structure": {"cell": {"a": 8.758, "b": 7.67, "c": 7.291}, "sites": [["Cu", "2a", 0, 0.1577, 0], ["Hg", "4b", 0.2475, 0.3282, 0.4918], ["Al", "2a", 0, 0.8324, 0.4999], ["Te", "2a", 0, 0.1446, 0.6475], ["Te", "2a", 0, 0.8524, 0.1398], ["Te", "4b", 0.244, 0.3191, 0.1053]], "relaxed_in": "r²SCAN+rVV10", "starting_structure": "a calculated one from the Alexandria database"}, "ground_state": {"method": "r²SCAN+rVV10", "program": "dft", "energy_above_hull_meV_per_atom": 7, "magnetic_order": "none"}, "notes_on_the_results": {"notes": ["The longitudinal e is largest in size along (x, y, z) = (0.86, 0.00, 0.51), at +0.11 C/m². Of that, −0.35 comes from the electrons with the atoms held, and +0.46 from the atoms' shifts.", "A plate's most nearly longitudinal thickness vibration has a coupling k² of up to 0.1%, with the plate's normal along (x, y, z) = (0.86, 0.00, 0.51). Along it, the static permittivity with the cell held is 16.0, and the stiffness against stretching is 70 GPa. A shear thickness vibration's k² is up to 0.4%, with the normal along (x, y, z) = (0.51, 0.00, 0.86). Its motion is along (x, y, z) = (0.93, 0.00, −0.36), with an e of 0.12 C/m² in size and a stiffness at zero field of 22.5 GPa. The static permittivity along that normal is 15.8.", "In a film that its substrate holds in the plane, the transverse coefficient e₃₁,f, which is the charge on its faces for a stretch in the plane, is up to 0.18 C/m² in size, with the film's normal along c. With that normal, e₃₁,f is +0.18 C/m² for any stretch in the plane. Of the +0.18, −0.68 comes from the electrons with the atoms held, and +0.86 from the atoms' shifts. The harvesting figure e₃₁,f²/ε is up to 0.2 GPa, with the normal along c, where the film's relative permittivity is 15.8.", "In size, the largest longitudinal d is 2.8 pC/N, along (x, y, z) = (0.86, 0.00, 0.51). The largest voltage coefficient g of a plate with electrodes on its faces, which is d over the free crystal's permittivity, both along its normal, is 19.3 mV m/N, along (x, y, z) = (0.86, 0.00, 0.51). The largest shear coefficient of any cut is 6.2 pC/N in size, with the field along a, and the shear in a plane that contains the field. The hydrostatic coefficient, which is the polarisation that an equal pressure on all sides gives, is 1.6 pC/N in size. For a field along the polar axis, in whichever sense gives the larger result, the least of the three principal strain coefficients is −2.0 pC/N.", "The electrons' and the atoms' parts largely cancel, so e and the figures that follow from it are rough.", "The lowest vibration at Γ, at 20 cm⁻¹, is too near zero to tell whether the crystal would distort.", "Spin–orbit coupling may invert the bands, and these values, which leave it out, could then be far off."]}, "run_times": {"this_property": ["r²SCAN+rVV10 finite-difference Γ-point phonons with their ground state (16 atoms, 96 k-points): 8.4 min on 16 vCPUs (AMD EPYC).", "r²SCAN DFPT permittivity and Born charges with their ground state (16 atoms, 96 k-points, further k-points of its own for the field's response): 2.9 min on 16 vCPUs (AMD EPYC).", "r²SCAN+rVV10 single point with Berry-phase polarisation, 7 runs (16 atoms, 252 k-points): 2.7 to 4.9 min each on 16 vCPUs (AMD EPYC), summing to 25 min.", "Together these used 9.8 vCPU-hours."]}}